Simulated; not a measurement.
{"formula": "DyNbO4", "space_group": "I4_1/a", "property": "lattice thermal conductivity", "of": {"temperature_K": 300}, "method": {"name": "the phonons' Boltzmann equation by relaxation times, with three-phonon and isotope scattering, and wave-like tunnelling between branches, on forces from r²SCAN", "program": "Our DFT code and phono3py 4.13, with our own scripts for the force constants", "known_error": "In our tests near 300 K, some in PBEsol, crystals that were too anharmonic for this method or had imaginary modes came out at 0.3 to 4 times the measured value."}, "notes": ["The crystal is taken as perfectly ordered, and any mixing of its elements on one kind of site, as in a solid solution, would usually lower the conductivity, and greatly if their masses differ widely.", "The 4f levels that are held in the core, which scatter phonons in a real crystal, are left out.", "Wavevectors q are in the reciprocal axes of the conventional cell.", "Our tests of these vibrations against measurement had no crystal with a partly filled 4f shell in the core.", "The remaining notes are on the crystal's structure and ground state.", "Dy is calculated as trivalent, with its 4f electrons held in the core, so their moment and levels are left out. Its PAW file is pslibrary's, regenerated with an added f projector that was set by agreement with VASP.", "The gap in r²SCAN is usually too narrow, but the 4f levels that are left out, above all Pr's and Tb's, can really lie inside a wide gap, and make the real one narrower still."], "caution": "Some of these results are doubtful; see the notes after them.", "structure": {"origin_choice": 2, "cell": {"a": 5.191, "c": 10.965}, "sites": [["Dy", "4a", 0, 0.25, 0.125], ["Nb", "4b", 0, 0.25, 0.625], ["O", "16f", 0.1778, 0.0003, 0.2852]], "relaxed_in": "r²SCAN", "starting_structure": "a calculated one from the Materials Project"}, "values": {"conductivity_W_per_m_K": null}, "ground_state": {"method": "r²SCAN", "program": "our DFT code", "energy_above_hull_meV_per_atom": 0, "magnetic_order_without_4f_moments": "none"}, "notes_on_the_results": {"notes": ["The conductivity isn't settled, since the fitted force constants give imaginary phonons, among them one of 20i cm⁻¹ at q = (1/4, 1/12, 0) (in the Brillouin zone of I4_1/a), moving the atoms mostly perpendicular to c, with 40% of its kinetic energy on Dy, 32% on Nb and 27% on O, so the crystal may be unstable at 0 K in this method, though the error from the fit or the k-points can be as large in a soft mode.", "With the imaginary modes simply left out, phono3py gives 5.7 W/(m K) at 300 K, as a mean over directions, with principal values from 3.9 to 6.6. That is by relaxation times and tunnelling, and without four-phonon scattering. It may be far off, and counts as no value. In our test in DFT, five real crystals with modes of up to 110i cm⁻¹ came out at 0.3 to 1.9 times their measured conductivities.", "Its harmonic spectrum, by frozen waves, leaves it unsettled whether any mode is imaginary. The lowest came out at 4i cm⁻¹ at q = (3/8, 1/8, 0)."]}, "run_times": {"this_property": ["Drawing of randomly displaced supercells: 2 s on 4 vCPUs (AMD EPYC).", "Our DFT code, r²SCAN single point, 42 runs (60 atoms): from 5 s (6 k-points) to 15 s (12 k-points) on 16 vCPUs (AMD EPYC), summing to 6.9 min.", "Our DFT code, r²SCAN single point, 80 runs: from 9 s (36 atoms, 2×2×2 k-mesh) to 24 s (48 atoms, 2×2×2 k-mesh) on 4 vCPUs (AMD EPYC), summing to 21 min.", "Our DFT code, r²SCAN DFPT permittivity and Born charges with their ground state (12 atoms, 75 k-points): 2.4 min on 4 vCPUs (Intel Xeon Platinum 8259CL).", "phono3py, harmonic phonons, after a fit of force constants to given forces (12 atoms, 810 q-points): 47 s on 16 vCPUs (AMD EPYC).", "phono3py, phonon Boltzmann transport by relaxation times with three-phonon scattering, after a fit of force constants to given forces (12 atoms, 810 q-points): 2.9 min on 16 vCPUs (AMD EPYC).", "Together these used 4.4 vCPU-hours."]}}